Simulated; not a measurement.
{"material": "amorphous Y₂Zr₂O₇ on monolayer WSe₂", "family": "amorphous insulators on monolayer channels", "design": {"channel": "WSe2", "host": "Zr", "guest": "Y", "share": 0.5, "nitrogen": 0}, "what": "one periodic stack of amorphous Y₂Zr₂O₇ and monolayer WSe₂, with two interfaces", "formula": "W12Y22Zr22H8O81Se24", "method": "A stack is periodic, with one perfect trigonal prismatic sheet of 12 formula units between the two faces of a film of the insulator. The film was melted and quenched alone by the learned potential PET-MAD, with every mass set to 25 u, and four hydrogens on each face, which extra anions balance (two H₂O in an oxide). Restraints kept it within 21 Å, the anions apart, and each hydrogen on an anion near its face. That potential, with D3's dispersion, laid the sheet on the film and set the stack's height. Then r²SCAN+rVV10 relaxed its atoms for up to about eight steps at Γ, and r²SCAN at one other k-point lined up the sheet and the film's middle by the potentials at their atoms. The insulator's edges are medians over 6 cells of the glass alone, which PET-MAD quenched and r²SCAN relaxed. They are from PBE0 with 1/ε∞ of exact exchange, in one snapshot of PET-MAD's zero-point and 300 K vibrations. The sheet is cut from the 2H crystal, as r²SCAN+rVV10 relaxes that. Its edges are the free sheet's in HSE06, each moved as spin–orbit coupling moves r²SCAN's. The code is our DFT code, but for the crystal, the spin–orbit shifts and the glass's ε∞, which are VASP's.", "check_against_measurements": {"summary": "This method failed its check, against 20 barriers for holes by photoemission on MoS₂ and WS₂ of one or more layers. A change of insulator was 1.31 eV off (root mean square), where 0.5 was allowed and predicting no change gives 1.28. The values were 1.0 eV off, and the worst, one each of TiO₂ and ZnO, 2.5 eV. Three changes of channel on silica were 0.95 eV off, against 0.57. Six conduction edges by internal photoemission were from 0.4 eV too low to 1.4 eV too high. These figures are from before hydrogen was tethered to the anions in the melt. The channel's gap, which the barrier for electrons subtracts, is unchecked, as are the density, the permittivity and the bonds.", "properties": {}}, "caveats": ["The barriers rest on the dipoles of the film's faces, which the potential and the assumed amount of hydrogen set, and the standard errors leave that out. The potential feels no long-range field, and nothing keeps a film unpolarised. So a stack's barriers are for the film's middle, between faces whose own can differ by 2 eV. An insulator that is grown on a sheet may meet it quite differently, and its screening of the sheet's gap isn't included.", "A stack has a gap if r²SCAN gives it over 0.3 eV at its one k-point. The others are averaged in, and the mean is unsound if they are the majority.", "By our own rule, a cell is partly crystallised if its cations' strongest Bragg peak is over half a perfect crystal's. Glassy ones have 0.15 to 0.4 of it, and some lie between.", "The hybrid's gaps of these glasses can miss those of real films by about 2 eV either way. Silica's is 9.9 eV against a measured 8.9 (Afanas'ev and Stesmans, 2000).", "The quick quench leaves defects in some films, such as molecules of water, or silicon with under four anions."], "this_stack": {"electron_barrier_ev": 1.965, "hole_barrier_ev": 1.999, "r2scan_gap_at_one_k_point_ev": 2.206}, "mean_of_all_stacks": {"electron_barrier_ev": 1.935, "hole_barrier_ev": 2.029, "percent_with_a_gap": 100.0}, "partly_crystallised": false, "strongest_bragg_peak_of_the_cations": 0.451, "closest_pair_across_without_hydrogen": {"atoms": "Se–Y", "angstrom": 2.92}, "hydrogens_on_no_anion": 0, "oxygens_with_two_or_more_hydrogens": 0, "quench_ps": 14.4, "structure_from_learned_potential": {"lattice_angstrom": [[11.424, 0.0, 0.0], [-5.712, 9.894, 0.0], [0.0, 0.0, 23.372]], "sites_fractional": [["W", 0.1894, 0.6564, 0.0751], ["Se", 0.857, 0.3255, 0.0043], ["Se", 0.8581, 0.3255, 0.1472], ["W", 0.359, 0.9949, 0.0745], ["Se", 0.0234, 0.6569, 0.0041], ["Se", 0.0256, 0.6596, 0.146], ["W", 0.1914, 0.1596, 0.0741], ["Se", 0.8552, 0.8236, 0.0044], ["Se", 0.8597, 0.8256, 0.1476], ["W", 0.3582, 0.4922, 0.0761], ["Se", 0.0224, 0.1579, 0.0042], ["Se", 0.0242, 0.1594, 0.1454], ["W", 0.528, 0.8251, 0.0771], ["Se", 0.1917, 0.4916, 0.0043], ["Se", 0.1906, 0.4917, 0.1468], ["W", 0.5249, 0.3265, 0.0758], ["Se", 0.1908, 0.9917, 0.0031], ["Se", 0.1901, 0.9914, 0.1434], ["W", 0.691, 0.6585, 0.0772], ["Se", 0.3594, 0.3272, 0.0037], ["Se", 0.3566, 0.324, 0.1465], ["W", 0.8566, 0.9905, 0.0761], ["Se", 0.526, 0.6587, 0.0058], ["Se", 0.5235, 0.6573, 0.1486], ["W", 0.6919, 0.1592, 0.0759], ["Se", 0.3608, 0.825, 0.0068], ["Se", 0.3574, 0.8268, 0.1454], ["W", 0.8575, 0.4917, 0.0761], ["Se", 0.5265, 0.1613, 0.0041], ["Se", 0.5242, 0.159, 0.1467], ["W", 0.023, 0.8238, 0.0744], ["Se", 0.6917, 0.4934, 0.0052], ["Se", 0.6911, 0.4917, 0.1478], ["W", 0.0239, 0.3263, 0.0754], ["Se", 0.691, 0.9915, 0.005], ["Se", 0.6924, 0.9932, 0.148], ["Y", 0.9804, 0.8941, 0.565], ["Zr", 0.3745, 0.6555, 0.6435], ["O", 0.5188, 0.605, 0.6546], ["Zr", 0.7971, 0.6357, 0.6572], ["O", 0.9004, 0.6864, 0.7473], ["O", 0.3248, 0.9891, 0.2635], ["Y", 0.8947, 0.1318, 0.5894], ["Y", 0.0863, 0.6905, 0.6884], ["O", 0.5358, 0.4716, 0.4153], ["O", 0.2432, 0.6182, 0.4955], ["Zr", 0.1202, 0.4616, 0.5606], ["O", 0.9065, 0.147, 0.6971], ["Y", 0.9049, 0.3518, 0.7087], ["O", 0.4727, 0.988, 0.5143], ["O", 0.8841, 0.8169, 0.3984], ["O", 0.3057, 0.7635, 0.8096], ["Zr", 0.1239, 0.2309, 0.4459], ["O", 0.8895, 0.9845, 0.2928], ["O", 0.6678, 0.7126, 0.4749], ["O", 0.4745, 0.5718, 0.5468], ["O", 0.9657, 0.4731, 0.5166], ["O", 0.5222, 0.1329, 0.4084], ["Zr", 0.6029, 0.1919, 0.8243], ["O", 0.0517, 0.5788, 0.7763], ["O", 0.6682, 0.3982, 0.4955], ["O", 0.7617, 0.8729, 0.7728], ["O", 0.6315, 0.5979, 0.8223], ["O", 0.023, 0.0214, 0.4693], ["Zr", 0.5999, 0.6782, 0.7423], ["O", 0.1173, 0.8978, 0.3446], ["O", 0.6356, 0.6899, 0.2975], ["O", 0.9784, 0.3463, 0.6198], ["O", 0.178, 0.6368, 0.6052], ["O", 0.9161, 0.6467, 0.8612], ["O", 0.4112, 0.5916, 0.3641], ["O", 0.3281, 0.3881, 0.296], ["Y", 0.854, 0.16, 0.3154], ["O", 0.6815, 0.3758, 0.862], ["O", 0.3662, 0.3017, 0.6667], ["O", 0.7521, 0.1948, 0.5345], ["Zr", 0.526, 0.4972, 0.3313], ["O", 0.1142, 0.2352, 0.3579], ["O", 0.9949, 0.383, 0.2955], ["O", 0.3026, 0.362, 0.4723], ["O", 0.2094, 0.8187, 0.8994], ["Zr", 0.7547, 0.5242, 0.803], ["O", 0.25, 0.1304, 0.4114], ["O", 0.9909, 0.7128, 0.4665], ["Zr", 0.449, 0.9422, 0.4292], ["Y", 0.1467, 0.2669, 0.6801], ["O", 0.8141, 0.9444, 0.5383], ["Zr", 0.4405, 0.4156, 0.5941], ["Zr", 0.1927, 0.793, 0.3045], ["O", 0.2746, 0.6853, 0.7062], ["O", 0.4649, 0.281, 0.3234], ["O", 0.6156, 0.0815, 0.8824], ["O", 0.3807, 0.8831, 0.3461], ["O", 0.5307, 0.8105, 0.7104], ["Y", 0.7612, 0.5887, 0.4446], ["Y", 0.4461, 0.5953, 0.4575], ["O", 0.6516, 0.5268, 0.7229], ["Y", 0.4567, 0.2696, 0.4618], ["O", 0.847, 0.1378, 0.4122], ["Zr", 0.0931, 0.9081, 0.4294], ["Y", 0.9679, 0.9, 0.7381], ["Y", 0.7876, 0.9184, 0.4449], ["O", 0.2977, 0.6769, 0.2715], ["O", 0.181, 0.9411, 0.5481], ["Zr", 0.0887, 0.6056, 0.4447], ["Zr", 0.2261, 0.5663, 0.7824], ["O", 0.4034, 0.0333, 0.8193], ["O", 0.2656, 0.218, 0.8522], ["Zr", 0.5669, 0.043, 0.5913], ["O", 0.5619, 0.8525, 0.417], ["O", 0.3936, 0.238, 0.5561], ["O", 0.3783, 0.9538, 0.6276], ["O", 0.8828, 0.4541, 0.4107], ["Y", 0.27, 0.0799, 0.627], ["O", 0.6242, 0.442, 0.6224], ["Zr", 0.888, 0.4767, 0.3229], ["Y", 0.1917, 0.4625, 0.3341], ["O", 0.0948, 0.9452, 0.8206], ["Y", 0.4257, 0.8821, 0.8832], ["Y", 0.7655, 0.3884, 0.5739], ["O", 0.8008, 0.6822, 0.5733], ["O", 0.633, 0.0731, 0.757], ["O", 0.0819, 0.4047, 0.4239], ["O", 0.4925, 0.7317, 0.8782], ["O", 0.4057, 0.1145, 0.7102], ["O", 0.4663, 0.7978, 0.5849], ["O", 0.7652, 0.7976, 0.6733], ["O", 0.6435, 0.0121, 0.3018], ["Y", 0.2766, 0.8183, 0.5474], ["Y", 0.6508, 0.7604, 0.5767], ["O", 0.1533, 0.0993, 0.722], ["Zr", 0.723, 0.9849, 0.718], ["O", 0.1252, 0.6275, 0.3598], ["O", 0.0179, 0.2639, 0.514], ["O", 0.1931, 0.8745, 0.7423], ["Y", 0.4214, 0.4418, 0.8396], ["Y", 0.4043, 0.9163, 0.7337], ["O", 0.7401, 0.2896, 0.3071], ["O", 0.0092, 0.8175, 0.6496], ["O", 0.6931, 0.9946, 0.6287], ["Y", 0.8612, 0.7687, 0.3079], ["O", 0.1087, 0.3986, 0.7336], ["O", 0.9881, 0.6697, 0.2794], ["Zr", 0.8763, 0.2946, 0.462], ["O", 0.4664, 0.2996, 0.7847], ["O", 0.8883, 0.5158, 0.6553], ["O", 0.7233, 0.3453, 0.7533], ["O", 0.4001, 0.548, 0.766], ["O", 0.6335, 0.2194, 0.637], ["Y", 0.5173, 0.7959, 0.319], ["Zr", 0.2598, 0.1955, 0.3248], ["O", 0.2315, 0.4619, 0.8565], ["O", 0.242, 0.8361, 0.4473], ["O", 0.0717, 0.1013, 0.6094], ["Zr", 0.5522, 0.3121, 0.6992], ["Zr", 0.1172, 0.777, 0.8274], ["O", 0.1507, 0.0945, 0.255], ["Y", 0.5316, 0.1252, 0.3126], ["Zr", 0.2791, 0.0992, 0.7836], ["O", 0.2594, 0.4435, 0.6141], ["O", 0.7478, 0.551, 0.3418], ["H", 0.9841, 0.0279, 0.2802], ["H", 0.1449, 0.1489, 0.2247], ["H", 0.2821, 0.0201, 0.2364], ["H", 0.2906, 0.651, 0.2318], ["H", 0.9056, 0.6138, 0.8998], ["H", 0.186, 0.1644, 0.8748], ["H", 0.156, 0.4006, 0.8796], ["H", 0.587, 0.7594, 0.8798]]}, "structure_after_r2scan": {"lattice_angstrom": [[11.424, 0.0, 0.0], [-5.712, 9.894, 0.0], [0.0, 0.0, 23.372]], "sites_fractional": [["W", 0.2211, 0.6667, 0.0725], ["Se", 0.8878, 0.3355, 0.0007], ["Se", 0.8891, 0.3342, 0.1444], ["W", 0.3903, 0.0048, 0.0718], ["Se", 0.0548, 0.666, 0.0008], ["Se", 0.0575, 0.6696, 0.1442], ["W", 0.2228, 0.169, 0.0708], ["Se", 0.8877, 0.8333, 0.0011], ["Se", 0.8919, 0.836, 0.1445], ["W", 0.3902, 0.5027, 0.0729], ["Se", 0.0543, 0.1684, 0.0002], ["Se", 0.0557, 0.1701, 0.1419], ["W", 0.5599, 0.8352, 0.0739], ["Se", 0.2238, 0.5027, 0.0007], ["Se", 0.2219, 0.5007, 0.1439], ["W", 0.5569, 0.3357, 0.073], ["Se", 0.2226, 0.0016, 0.9991], ["Se", 0.2222, 0.0023, 0.1409], ["W", 0.7231, 0.6679, 0.0743], ["Se", 0.3919, 0.3378, 0.0004], ["Se", 0.3882, 0.334, 0.1437], ["W", 0.8885, 0.0009, 0.0724], ["Se", 0.5589, 0.6687, 0.0023], ["Se", 0.5556, 0.6674, 0.1457], ["W", 0.7222, 0.1677, 0.0726], ["Se", 0.392, 0.8347, 0.0044], ["Se", 0.3901, 0.837, 0.1433], ["W", 0.8894, 0.5016, 0.0735], ["Se", 0.5577, 0.1711, 0.0007], ["Se", 0.5558, 0.1683, 0.1445], ["W", 0.0563, 0.8342, 0.0713], ["Se", 0.7236, 0.503, 0.002], ["Se", 0.7227, 0.5007, 0.1456], ["W", 0.0555, 0.3365, 0.0717], ["Se", 0.7227, 0.0014, 0.0009], ["Se", 0.7247, 0.0029, 0.145], ["Y", 0.9724, 0.8868, 0.5666], ["Zr", 0.3621, 0.6485, 0.6465], ["O", 0.5104, 0.6011, 0.6546], ["Zr", 0.7857, 0.6336, 0.6595], ["O", 0.8883, 0.6824, 0.748], ["O", 0.3201, 0.9794, 0.2611], ["Y", 0.8884, 0.1267, 0.5885], ["Y", 0.0711, 0.683, 0.6921], ["O", 0.5256, 0.4685, 0.4157], ["O", 0.2338, 0.6146, 0.4967], ["Zr", 0.1111, 0.46, 0.5615], ["O", 0.8975, 0.1367, 0.6947], ["Y", 0.871, 0.3267, 0.7038], ["O", 0.4678, 0.9852, 0.5162], ["O", 0.8769, 0.8179, 0.3981], ["O", 0.3033, 0.7633, 0.8091], ["Zr", 0.1125, 0.229, 0.4462], ["O", 0.8842, 0.9845, 0.2913], ["O", 0.6592, 0.7119, 0.4742], ["O", 0.4754, 0.561, 0.5448], ["O", 0.9579, 0.4737, 0.5174], ["O", 0.5119, 0.1313, 0.4097], ["Zr", 0.5994, 0.1895, 0.8249], ["O", 0.0484, 0.5908, 0.7838], ["O", 0.6601, 0.3968, 0.4955], ["O", 0.7487, 0.8665, 0.7743], ["O", 0.6197, 0.5934, 0.8242], ["O", 0.0161, 0.02, 0.4701], ["Zr", 0.5879, 0.6732, 0.7437], ["O", 0.1119, 0.8979, 0.3442], ["O", 0.628, 0.6892, 0.2988], ["O", 0.966, 0.3405, 0.6185], ["O", 0.1668, 0.6321, 0.6072], ["O", 0.9105, 0.6534, 0.8627], ["O", 0.4034, 0.5906, 0.3652], ["O", 0.3188, 0.3875, 0.2972], ["Y", 0.8488, 0.1602, 0.317], ["O", 0.6791, 0.3723, 0.8634], ["O", 0.3552, 0.2992, 0.6692], ["O", 0.7435, 0.1966, 0.5351], ["Zr", 0.5172, 0.496, 0.3319], ["O", 0.102, 0.2334, 0.3577], ["O", 0.987, 0.3831, 0.2963], ["O", 0.2911, 0.3587, 0.4723], ["O", 0.2156, 0.819, 0.902], ["Zr", 0.7471, 0.524, 0.8056], ["O", 0.2408, 0.1297, 0.4113], ["O", 0.9806, 0.7131, 0.4673], ["Zr", 0.44, 0.9409, 0.4309], ["Y", 0.135, 0.2651, 0.6826], ["O", 0.8086, 0.9386, 0.5394], ["Zr", 0.431, 0.4108, 0.5961], ["Zr", 0.1856, 0.7907, 0.3046], ["O", 0.2622, 0.684, 0.7078], ["O", 0.4545, 0.2775, 0.3226], ["O", 0.6132, 0.0749, 0.8808], ["O", 0.3722, 0.88, 0.3481], ["O", 0.519, 0.8051, 0.7108], ["Y", 0.7509, 0.5867, 0.4443], ["Y", 0.4361, 0.593, 0.4584], ["O", 0.6408, 0.5251, 0.7253], ["Y", 0.4482, 0.2688, 0.4632], ["O", 0.8389, 0.1375, 0.4135], ["Zr", 0.0838, 0.907, 0.4287], ["Y", 0.9611, 0.8982, 0.741], ["Y", 0.7798, 0.9173, 0.4458], ["O", 0.2902, 0.676, 0.2725], ["O", 0.1745, 0.9352, 0.5537], ["Zr", 0.0804, 0.6064, 0.4462], ["Zr", 0.2102, 0.5624, 0.7829], ["O", 0.3998, 0.0322, 0.8194], ["O", 0.2528, 0.2171, 0.8526], ["Zr", 0.5662, 0.0531, 0.592], ["O", 0.5533, 0.8521, 0.4183], ["O", 0.3885, 0.233, 0.5581], ["O", 0.3799, 0.9559, 0.6294], ["O", 0.8745, 0.4549, 0.4115], ["Y", 0.261, 0.0774, 0.6291], ["O", 0.6138, 0.4371, 0.625], ["Zr", 0.8796, 0.4758, 0.3236], ["Y", 0.1832, 0.4622, 0.3357], ["O", 0.0903, 0.9456, 0.8235], ["Y", 0.4259, 0.8741, 0.8807], ["Y", 0.761, 0.3947, 0.5742], ["O", 0.7905, 0.6759, 0.575], ["O", 0.6339, 0.076, 0.7546], ["O", 0.0722, 0.404, 0.4246], ["O", 0.4742, 0.7045, 0.8776], ["O", 0.3991, 0.1145, 0.711], ["O", 0.4504, 0.7796, 0.5848], ["O", 0.7537, 0.7977, 0.6745], ["O", 0.6376, 0.0115, 0.3039], ["Y", 0.2732, 0.8154, 0.5503], ["Y", 0.6395, 0.7558, 0.5771], ["O", 0.1443, 0.0996, 0.7252], ["Zr", 0.7137, 0.9748, 0.7163], ["O", 0.1174, 0.6271, 0.3612], ["O", 0.008, 0.2619, 0.5142], ["O", 0.1846, 0.8747, 0.7438], ["Y", 0.4068, 0.4421, 0.8409], ["Y", 0.3958, 0.9152, 0.7328], ["O", 0.7318, 0.2884, 0.3077], ["O", 0.9964, 0.8136, 0.6528], ["O", 0.6816, 0.9892, 0.6267], ["Y", 0.854, 0.7682, 0.3081], ["O", 0.084, 0.3985, 0.7325], ["O", 0.9806, 0.6684, 0.2793], ["Zr", 0.8668, 0.295, 0.4625], ["O", 0.4578, 0.2987, 0.7869], ["O", 0.8763, 0.5123, 0.6569], ["O", 0.7138, 0.3466, 0.7551], ["O", 0.3851, 0.5417, 0.7645], ["O", 0.6434, 0.2268, 0.6415], ["Y", 0.5096, 0.7951, 0.3213], ["Zr", 0.2506, 0.1954, 0.3261], ["O", 0.2122, 0.4528, 0.8559], ["O", 0.2331, 0.8352, 0.4501], ["O", 0.0657, 0.0989, 0.6107], ["Zr", 0.5427, 0.3123, 0.7018], ["Zr", 0.1169, 0.7798, 0.8309], ["O", 0.151, 0.0881, 0.2552], ["Y", 0.5239, 0.1228, 0.3139], ["Zr", 0.2735, 0.0994, 0.7854], ["O", 0.2506, 0.4406, 0.6144], ["O", 0.74, 0.5508, 0.3423], ["H", 0.9782, 0.0263, 0.2785], ["H", 0.1516, 0.1419, 0.2232], ["H", 0.2697, 0.017, 0.2428], ["H", 0.2841, 0.6484, 0.233], ["H", 0.8965, 0.6258, 0.9023], ["H", 0.1703, 0.1612, 0.8733], ["H", 0.1329, 0.3778, 0.8722], ["H", 0.5688, 0.7312, 0.8777]]}, "definitions": "The barrier for holes is the channel's valence edge less the insulator's, and that for electrons is the insulator's conduction edge less the channel's. By our own rule, the glass's valence edge passes over one filled level for every 20 anions, which in oxides usually puts it 0.2 to 0.7 eV under the highest, and with nitrogen can put it further. Its conduction edge passes over up to as many empty levels that are spread over fewer than ten atoms.", "run_times": ["r²SCAN and HSE06 on the channel in our DFT code, 2 runs (3 to 12 atoms): 24 to 45 s each on 16 vCPUs (AMD EPYC, Intel Xeon).", "melt, quench and vibrations of the glass with PET-MAD, 6 runs (99 atoms): 1,968 to 2,516 s each on 4 vCPUs (AMD EPYC).", "r²SCAN relaxation of the glass in our DFT code, 6 runs (99 atoms): 97 to 996 s each on 16 vCPUs (AMD EPYC, Intel Xeon).", "levels of the glass in our DFT code, once with HSE06 and twice with dielectric-dependent PBE0, 6 runs (99 atoms): 216 to 471 s each on 16 vCPUs (AMD EPYC, Intel Xeon).", "melt and quench of the film with PET-MAD, 16 runs (133 atoms): 1,495 to 4,224 s each on 4 vCPUs (AMD EPYC).", "relaxation of the sheet on the film with PET-MAD and D3, 16 runs (169 atoms): 485 to 996 s each on 4 vCPUs (AMD EPYC).", "r²SCAN+rVV10 relaxation of the stack in our DFT code, 16 runs (169 atoms): 69 to 184 s each on 16 vCPUs (AMD EPYC, Intel Xeon)."]}